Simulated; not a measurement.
{"formula": "RbLi2F3", "space_group": "I4/mmm", "property": "band gap", "method": {"name": "HSE06, without phonons or spin–orbit coupling, but for the values that name the coupling", "program": "dft"}, "notes": ["Coordinates of k are in the reciprocal axes of the conventional cell."], "structure": {"cell": {"a": 3.858, "c": 9.776}, "sites": [["Rb", "2a", 0, 0, 0], ["Li", "4e", 0, 0, 0.3077], ["F", "2b", 0, 0, 0.5], ["F", "4d", 0, 0.5, 0.25]], "relaxed_in": "r²SCAN", "starting_structure": "a calculated one from the Alexandria database"}, "values": {"band_gap_eV": 9.48, "gap_type": "indirect", "valence_top_at": "zone-boundary point k = (0.5, 0.5, 0)", "conduction_bottom_at": "Γ", "least_direct_gap_eV": 9.66, "least_direct_gap_at": "Γ", "band_gap_with_spin_orbit_eV": 9.48}, "ground_state": {"method": "r²SCAN", "program": "dft", "energy_above_hull_meV_per_atom": 17, "band_gap_eV": 8.24, "magnetic_order": "none"}, "notes_on_the_results": {"notes": ["Spin–orbit coupling doesn't change the gap in r²SCAN on this structure, and so is taken not to change HSE06's."], "on_the_method": {"known_error": "In our tests on 19 halides to which it gave over 6 eV, HSE06 was 2 eV narrower than the measured gap on average."}}, "run_times": {"this_property": ["HSE06 single point with band energies (6 atoms, 75 k-points, bands at 4 k-points): 4 s on 16 vCPUs (Intel Xeon).", "r²SCAN+SOC single point with band energies (6 atoms, 147 k-points, with a search for the band edges over many further k-points): 7 s on 16 vCPUs (Intel Xeon).", "Together these used 2.9 vCPU-minutes.", "Of these, the runs added for a study of the band edges with spin–orbit coupling (methods run: r²SCAN+SOC) used 1.9 vCPU-minutes.", "A calculation may also rest on runs that weren't added for it."]}}